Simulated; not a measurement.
{"formula": "La2Ir5B4", "space_group": "Fmmm", "property": "plasma frequency and Fermi velocity", "method": {"name": "r²SCAN", "program": "The DFT code and BoltzTraP2 26.3.1", "known_error": "In our tests on 28 metals, its plasma frequencies missed the measured ones by 13% in the median and were mostly too high, most of all in the magnets Fe and FeSn, at 1.7 and 2.6 times the measured."}, "notes": ["BoltzTraP2 interpolated the bands from 240 irreducible k-points. The sums over the Fermi surface are at 300 K, without spin–orbit coupling. The plasma frequency is Drude's, unscreened. All electrons are taken to have one mean free path λ, which isn't calculated. Correlations that make electrons heavier are left out."], "values": {"plasma_frequency_eV": 2.84, "rms_fermi_velocity_1e5_m_per_s": 4.08, "resistivity_times_mean_free_path_1e-16_ohm_m2": 26.6, "lowest_plasma_frequency_eV": 1.74, "highest_plasma_frequency_eV": 4.01, "resistivity_times_mean_free_path_along_best_axis_1e-16_ohm_m2": 15.0, "resistivity_times_mean_free_path_along_worst_axis_1e-16_ohm_m2": 51.3}, "structure": {"cell": {"a": 5.558, "b": 10.099, "c": 11.354}, "sites": [["La", "8i", 0, 0, 0.3585], ["Ir", "4a", 0, 0, 0], ["Ir", "8e", 0.25, 0.25, 0], ["Ir", "8f", 0.25, 0.25, 0.25], ["B", "16m", 0, 0.1615, 0.1299]], "relaxed_in": "r²SCAN", "starting_structure": "a calculated one, made by putting other elements into a structure from the Materials Project or the Crystallography Open Database and relaxing it with the learned potential PET-OMat"}, "ground_state": {"method": "r²SCAN", "program": "dft", "energy_above_hull_meV_per_atom": 0, "magnetic_order": "none"}, "notes_on_the_results": {"notes": ["The plasma frequency is 4.01 eV along b, 2.26 along a and 1.74 along c, with a root mean square of 2.84. On their own k-mesh, these sums have 0.27 states per eV and atom at the Fermi level.", "The resistivity times λ is 15.0 × 10⁻¹⁶ Ω m² along b, 37.9 along a and 51.3 along c, with a harmonic mean of 26.6."]}, "run_times": {"this_property": ["r²SCAN single point with band energies, 3 runs (11 atoms, 7×7×7 k-mesh): from 8 s (bands at 99 k-points) to 18 s (bands at 320 k-points) on 16 vCPUs (AMD EPYC), summing to 37 s.", "BoltzTraP2, band interpolation and Boltzmann transport, 2 runs (11 atoms, 5 bands): 4 s (99 irreducible k-points) and 4 s (240 irreducible k-points) on 4 vCPUs (AMD EPYC).", "Together these used 10 vCPU-minutes."]}}